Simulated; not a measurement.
{"formula": "La5AlS4", "space_group": "I4/m", "property": "optical response and colour of a metal", "method": {"name": "r²SCAN+rVV10", "program": "dft", "known_error": "In our tests on 21 metals, its reflectance near 633 nm missed the measured one by 4 percentage points in the median, but by 19 to 28 in copper, TiN and AuAl₂, and in an earlier test by 38 in VN."}, "notes": ["The spectrum is that of independent particles, without local fields or spin–orbit coupling. The free electrons' damping isn't calculated, but taken as 0.1 eV. The transitions between bands are smeared by 0.1 eV, and their lifetimes, which would smooth peaks and dips, are left out.", "A reflectance is a flat surface's at normal incidence, and the colour is that of its mirror reflection in daylight. They and ε are means over polarisations. The film is free-standing and has that mean ε, and the sunlight is AM1.5G. The sphere is far smaller than the wavelength, and a value for a range is a mean over photon energy.", "r²SCAN+rVV10 misplaces the f levels of La, so the transitions from or to them are unreliable.", "The lowest plasmon is taken as the first energy at which ε₁ rises through zero with an ε₂ under 2, or under 5 if that zero is sharp. The strongest peak of energy loss can lie far higher. Over 8 eV ε₁ often grazes zero, so the plasmon can be many eV wide, and another zero could have counted. Its energy hasn't been tested against measurement."], "values": {"unscreened_plasma_energy_of_free_electrons_eV": 2.99, "least_unscreened_plasma_energy_over_polarisations_eV": 2.7, "polarisation_of_plasmon_and_onset": "along c", "lowest_plasmon_eV": 11.86, "interband_onset_eV": null, "reflectance_percent": {"450 nm": 30, "550 nm": 34, "633 nm": 40, "650 nm": 40}, "permittivity_at_633_nm": {"ε1": -0.9, "ε2": 7.4}, "interband_ε2": {"0.5 eV": 42, "0.75 eV": 24, "1 eV": 25, "1.25 eV": 17, "1.5 eV": 11, "2 eV": 7.1, "3 eV": 4.4, "5 eV": 4.5}, "plasmonic_quality_−ε1/ε2_at_633_nm": 0.12, "colour_CIELAB": {"L*": 66, "a*": 2, "b*": 8, "C*": 9}, "sunlight_absorbed_by_an_opaque_piece_percent": 53, "daylight_through_a_10_nm_film_percent": 54, "width_of_hyperbolic_range_eV": 0.0, "absorption_of_a_small_sphere_in_water_um2_per_um3": {"400 to 700 nm": 29, "700 to 1350 nm": 11}, "mean_interband_ε2_from_800_to_2500_nm": 22}, "structure": {"cell": {"a": 9.474, "c": 5.954}, "sites": [["La", "2a", 0, 0, 0], ["La", "8h", 0.1925, 0.3964, 0], ["Al", "2b", 0, 0, 0.5], ["S", "8h", 0.103, 0.6983, 0]], "relaxed_in": "r²SCAN+rVV10", "starting_structure": "a guess, made by putting other elements into a known structure and scaling its cell"}, "ground_state": {"method": "r²SCAN+rVV10", "program": "dft", "energy_above_hull_meV_per_atom": 71, "magnetic_order": "none"}, "notes_on_the_results": {"notes": ["The free electrons' plasma energy is 2.99 eV (2.7 across c and 3.5 along c). The plasmon is given for light polarised along c, where the crystal conducts best. That polarisation's ε₁ first rises through zero at 0.74 eV, but with an ε₂ of 21 that is too damped to count as a plasmon. The lowest zero that is sharp, or has little loss, is the plasmon at 11.86 eV.", "Up to 8 eV, the mean ε₂ of the transitions between bands has a local peak of 7.4 at 5.7 eV. For light polarised along c, the ε₂ of the transitions between bands is already over 1 at 0.3 eV, the lowest energy that is looked at, so no onset is given. A clear window, in which it stays under 1 just above the plasmon, is looked for only where the plasmon lies under 5 eV.", "At 633 nm, by axis, ε is 0.62 + 7.0i across c and −3.9 + 8.2i along c. Depending on the polarisation, it reflects 34% across c and 52% along c, a contrast of 17 points by the unrounded values.", "Between 0.5 and 5 eV, a small sphere of it in water absorbs with its most prominent peak at 2.78 eV, where its cross-section for each volume is 35 μm² per μm³ and ε is −0.58 + 3.6i for the polarisation that absorbs most. The sphere's plasmon needs ε₁ near −3.5 and a small ε₂.", "From 1.82 eV to 2.87 eV, ε₁ is negative for one polarisation and positive for another, and that is the widest of several such stretches. But to count as hyperbolic it has to be larger in size than ε₂ in both, and no such range is 0.05 eV wide. Within that stretch it comes nearest at 2.48 eV, where ε is 1.9 + 5.9i across c and −1.7 + 5.1i along c."]}, "run_times": {"this_property": ["r²SCAN+rVV10 single point with independent-particle optics (10 atoms, 256 k-points, 128-point k-mesh for the optics, 178 bands, k·p interpolation between the k-points): 32 s on 16 vCPUs (AMD EPYC)."]}}